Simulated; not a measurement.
{"formula": "LaHg2", "space_group": "P6/mmm", "property": "orbital make-up of the electronic states", "method": {"name": "r²SCAN, with Löwdin's projections of the states", "program": "our DFT code", "known_error": "In our tests on 61 crystals, our DFT code and VASP agreed within 0.05 eV on a centre and 1 point on a share nine times in ten, but another choice of orbitals often changes a share by 10 to 60% of itself, and typically moves a centre by 0.1 eV, or by 0.3 for an early metal's d and 0.7 for a metal's p."}, "notes": ["Our DFT code projects the states on free atoms' orbitals, made orthogonal by Löwdin's method, and our own script averages over energy, so counts and shares are approximate.", "A shell's centre is the mean energy of the middle 80% of its filled states, over all its element's atoms, and its marks are the means around their 10% and 90% points. Its count includes its share of the bonds, so a formally empty shell has one too.", "Energies are from the Fermi level, and states are counted down to −12 eV, or −17 for La 5d and Hg 5d. A shell may have gaps between its marks, so its centre is a mean and needn't be a level. Weight in a distant band can pull a mark far out, and the centre too.", "Densities of states are of both spins, and are converged to about 5%, except beside narrow peaks and in dips. Those at the Fermi level are averaged over about 0.1 eV, so beside a steep edge they take in its tail.", "The rest of the states lies in shells that aren't named, such as most elements' outer s, or in no orbital, as between the atoms. Most metals' empty p shells aren't projected on, so their neighbours' counts and shares take in part of that weight.", "The d shell of La is wide enough to take in part of the neighbours' states, so its weight in the filled states and at the Fermi level can be too high.", "The f shell of La is empty in the free atom, so its count is mixed in from other states, and its weight in the filled states and at the Fermi level depends much on the projection.", "These states are calculated without spin–orbit coupling, which would split Hg 5d.", "The remaining notes are on the crystal's structure and ground state.", "A measured crystal that otherwise matches it is reported with a distortion to a lower symmetry, which the calculated one lacks."], "caution": "The crystal's structure or ground state is in some doubt; see the notes after the results.", "values": {"filled_shells": {"La 5d": {"electrons_per_atom": 2.6, "centre_eV": -2.13, "lower_mark_eV": -6.8, "upper_mark_eV": -0.3}, "La 4f": {"electrons_per_atom": 0.2, "centre_eV": -1.35, "lower_mark_eV": -6.2, "upper_mark_eV": -0.1}, "Hg 5d": {"electrons_per_atom": 9.9, "centre_eV": -7.72, "lower_mark_eV": -8.5, "upper_mark_eV": -6.9}}, "states_at_the_fermi_level_per_eV_per_atom": 0.69, "mean_states_per_eV_per_atom_in_ranges_from_the_fermi_level": {"−1.5 to 0 eV": 0.63, "−0.3 to 0 eV": 0.63, "0 to 0.3 eV": 0.76, "0 to 1.5 eV": 0.83}, "shares_at_the_fermi_level_percent": {"La 5d": 55, "La 4f": 8, "Hg 5d": 2, "the rest": 36}, "states_at_the_fermi_level_per_eV_per_atom_of_its_element": {"La 5d": 1.13, "La 4f": 0.16, "Hg 5d": 0.02}}, "structure": {"cell": {"a": 5.021, "c": 3.645}, "sites": [["La", "1a", 0, 0, 0], ["Hg", "2d", "1/3", "2/3", 0.5]], "relaxed_in": "r²SCAN", "starting_structure": "a measured one from the Crystallography Open Database"}, "ground_state": {"method": "r²SCAN", "program": "our DFT code", "energy_above_hull_meV_per_atom": 0, "magnetic_order": "ferromagnetic"}, "notes_on_the_results": {"notes": ["Within 1.5 eV of the Fermi level the density of states, per eV and atom and averaged over about 0.1 eV, is highest (2.90) at the upper end of that range. Within 1.5 eV of the Fermi level it is lowest (0.30) at the lower end of that range.", "The remaining notes are on the crystal's structure and ground state.", "The crystal's relaxation began in space group P-3m1 with 3 atoms in the primitive cell, and ended within 0.03 Å of the higher symmetry of space group P6/mmm.", "DFT often gives a metal weak moments that the real one lacks, so this one's may not be real."]}, "run_times": {"this_property": ["Our DFT code, r²SCAN single point with density of states (3 atoms, 640 k-points, 4,050-point k-mesh for the density of states, spin-polarised): 35 s on 4 vCPUs (AMD EPYC)."]}}